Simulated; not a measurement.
{"formula": "Sr6La3Cu3Ti3O20", "space_group": "Cm", "property": "magnetic ordering temperature, exchange couplings and magnons", "method": {"name": "r²SCAN linear response, with a classical Monte Carlo", "program": "The DFT code and UppASD 6.0.2", "known_error": "On insulators it came within a fifth of the measured ordering temperature for 10 of 16 in our first test, but within a quarter for only 3 of 11 in a second, where it gave 0.5 to 5 times the measured one."}, "notes": ["The spins are turned slightly, with all the electrons free to relax, and the energy is mapped on E = −Σ J e·e over pairs of unit vectors, so a positive J favours parallel spins.", "The response is on a k-mesh of 40 points, with 712 empty bands and a smearing of 0.05 eV.", "The Curie–Weiss temperature is much rougher than an ordering temperature, and can have the wrong sign where couplings compete.", "A coupling's neighbours are the number of such pairs that an atom of its first site has, on average.", "On Cu, r²SCAN's magnons are probably too high, as Sr₂CuO₂Cl₂'s are by over half.", "An element's sites are numbered as they come in the structure.", "The remaining notes are on the crystal's structure and ground state.", "r²SCAN can choose the wrong magnetic order, or give one to a crystal that really has none."], "caution": "Some of these results are doubtful; see the notes after them.", "values": {"neel_temperature_K": null, "mean_field_temperature_K": 629, "curie_weiss_temperature_K": -449, "model_keeps_the_order": true, "magnon_bandwidth_meV": 432, "fastest_magnon_speed_km_per_s": 170, "mean_spins_with_what_they_induce_μB": {"Cu3": 0.73, "Cu2": 0.42, "Cu1": 1.22}, "chief_couplings": [{"pair": "Cu3–Cu2", "distance_Å": 3.65, "neighbours": 1, "spins": "opposed", "J_meV": -0.43}, {"pair": "Cu2–Cu1", "distance_Å": 3.85, "neighbours": 1, "spins": "opposed", "J_meV": -65.3}, {"pair": "Cu2–Cu1", "distance_Å": 5.47, "neighbours": 2, "spins": "parallel", "J_meV": 2.1}, {"pair": "Cu2–Cu1", "distance_Å": 7.78, "neighbours": 1, "spins": "opposed", "J_meV": -2.5}, {"pair": "Cu3–Cu3", "distance_Å": 3.88, "neighbours": 2, "spins": "opposed", "J_meV": -46.2}, {"pair": "Cu2–Cu2", "distance_Å": 3.88, "neighbours": 2, "spins": "opposed", "J_meV": -12.3}, {"pair": "Cu1–Cu1", "distance_Å": 3.88, "neighbours": 2, "spins": "opposed", "J_meV": -53.8}, {"pair": "Cu1–Cu1", "distance_Å": 7.76, "neighbours": 2, "spins": "parallel", "J_meV": 8.4}, {"pair": "Cu3–Cu1", "distance_Å": 10.34, "neighbours": 2, "spins": "half opposed", "J_meV": -0.03}]}, "structure": {"cell": {"a": 20.599, "b": 3.882, "c": 11.622, "beta": 100.82}, "sites": [["Sr", "2a", 0, 0, 0], ["Sr", "2a", 0.0018, 0, 0.3234], ["Sr", "2a", 0.0059, 0, 0.6683], ["Sr", "2a", 0.1835, 0, 0.4046], ["Sr", "2a", 0.187, 0, 0.7069], ["Sr", "2a", 0.8221, 0, 0.9427], ["La", "2a", 0.1877, 0, 0.0626], ["La", "2a", 0.8244, 0, 0.5928], ["La", "2a", 0.8257, 0, 0.2778], ["Cu", "2a", 0.4062, 0, 0.1335], ["Cu", "2a", 0.4147, 0, 0.4674], ["Cu", "2a", 0.5953, 0, 0.5277], ["Ti", "2a", 0.4073, 0, 0.7986], ["Ti", "2a", 0.5979, 0, 0.2001], ["Ti", "2a", 0.6019, 0, 0.8592], ["O", "2a", 0.0867, 0, 0.5253], ["O", "2a", 0.104, 0, 0.1952], ["O", "2a", 0.1039, 0, 0.8676], ["O", "2a", 0.3029, 0, 0.4277], ["O", "2a", 0.3046, 0, 0.1129], ["O", "2a", 0.3118, 0, 0.7448], ["O", "2a", 0.4021, 0, 0.9582], ["O", "2a", 0.4121, 0, 0.3053], ["O", "2a", 0.4176, 0, 0.6316], ["O", "2a", 0.5056, 0, 0.1572], ["O", "2a", 0.5058, 0, 0.8394], ["O", "2a", 0.5956, 0, 0.3608], ["O", "2a", 0.5973, 0, 0.696], ["O", "2a", 0.6045, 0, 0.0322], ["O", "2a", 0.7005, 0, 0.905], ["O", "2a", 0.703, 0, 0.2215], ["O", "2a", 0.713, 0, 0.5668], ["O", "2a", 0.9047, 0, 0.1359], ["O", "2a", 0.9077, 0, 0.7946], ["O", "2a", 0.9173, 0, 0.4664]], "relaxed_in": "r²SCAN", "starting_structure": "a calculated one from the Materials Project"}, "ground_state": {"method": "r²SCAN", "program": "dft", "energy_above_hull_meV_per_atom": 15, "magnetic_order": "antiferromagnetic"}, "notes_on_the_results": {"notes": ["In this calculation it is an insulator, with a gap of 0.42 eV. That is judged on a k-mesh, between whose points so narrow a gap may close. The moment on O5 (0.14 μB) counts as induced, and not as a spin.", "All of one atom's couplings add up to: Cu3 +99.7, Cu2 +95.8, Cu1 +198 meV. In such a sum each counts as positive where it favours this order. The model fades them out between 7 and 14 Å, and each sum is of the faded ones, though the chief couplings are given whole. In the model, parallel spins lie 122 meV per spin above this order, with the structure held.", "In the model this order is stable against every small turn, so no spiral, canting or other order lies lower.", "In a classical Monte Carlo (UppASD) it orders at 113 K, against 629 K in mean field. Its couplings of over a twentieth of the strongest join the spins only into chains. The Monte Carlo's figure then rests on what little holds the order together, and on the shape of the sample that was simulated, so it isn't given as a value. Whether and where the real crystal orders would also depend on quantum fluctuations and on the anisotropy, which is left out.", "The magnons are from linear spin-wave theory without anisotropy. The long waves' speed in the slowest direction couldn't be settled. The highest magnons lie above this calculation's gap of about 0.42 eV, though the theory assumes that they lie far below the electrons' own excitations. So their bandwidth may be far too high.", "With the same couplings, quantum spins that all had one S would have mean-field and Curie–Weiss temperatures (S + 1)/S times as large as these classical ones. But the model's moments differ in size, and if the real spins do too, no such factor holds.", "The remaining notes are on the crystal's structure and ground state.", "The crystal's relaxation began in space group P1 with 35 atoms in the primitive cell, and ended within 0.03 Å of the higher symmetry of space group Cm.", "Without a U, the gap in r²SCAN of a compound with moments on an open d shell can be several times too narrow."]}, "run_times": {"this_property": ["r²SCAN single point (70 atoms, 24 k-points, spin-polarised, light settings): 95 s on 16 vCPUs (AMD EPYC).", "r²SCAN single point with exchange couplings (70 atoms, 40 k-points, spin-polarised): 66 min on 32 vCPUs (Intel Xeon).", "UppASD, classical Heisenberg Monte Carlo temperature scan with the model's ground state and spin waves (6 spins and 214 couplings per cell, supercells of some thousands of spins): 36 s on 16 vCPUs (AMD EPYC).", "Together these used 36 vCPU-hours."]}}